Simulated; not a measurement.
{"formula": "Ba4MnRuO8", "space_group": "Cmmm", "property": "phonon spectrum", "method": {"name": "harmonic phonons by finite displacements in r²SCAN+U", "program": "Our DFT code for the forces and phonopy 4.13 for the interpolation, with our own scripts for the force constants and sums", "known_error": "In our tests of r²SCAN, 11 of 136 crystals with a measured structure had an imaginary mode, and in 7 crystals whose lowest mode was at 20i to 73i cm⁻¹, VASP's lay within 9 cm⁻¹ of it."}, "notes": ["The force constants are from frozen waves at 6 distinct wavevectors, on a superlattice that is at least 11 Å across.", "The LO–TO splitting is from Born charges and ε∞ found by perturbation theory in our DFT code with PBEsol+U, on the crystal as relaxed in PBEsol+U, with a U of 3.9 eV on Mn and 3.5 eV on Ru, so the longitudinal modes and the highest frequency are less sure than the rest.", "The zone's boundary is listed only where a wave doubles the cell.", "The dispersion's lines are in the reciprocal axes of the conventional cell, and run from Γ up to the wave that doubles the primitive cell. A point with * is interpolated, which is least sure for the lowest branches, and can make a real mode imaginary. At ζ = 0 the longitudinal modes have their shift for that direction.", "A negative frequency is an imaginary one.", "Wavevectors q are in the reciprocal axes of the conventional cell. After ≡ comes the shortest equivalent one.", "The remaining notes are on the crystal's structure and ground state.", "r²SCAN+U can choose the wrong magnetic order, or give one to a crystal that really has none."], "caution": "Some of these results are doubtful; see the notes after them.", "values": {"has_imaginary_modes": true, "most_imaginary_frequency_cm-1": -117, "most_imaginary_at": "q = (0, 0, 1/2)", "highest_frequency_cm-1": 685, "optical_frequencies_at_gamma_cm-1": [95, 96, 96, 106, 108, 116, 118, 130, 145, 145, 156, 160, 171, 186, 188, 197, 201, 239, 254, 254, 265, 270, 274, 278, 290, 352, 357, 363, 363, 386, 402, 439, 450, 455, 460, 521, 521, 522, 684], "frequencies_at_zone_boundary_cm-1": {"q = (0, 0, 1/2)": [-117, 72, 73, 79, 90, 94, 101, 104, 108, 113, 116, 129, 135, 169, 177, 181, 198, 206, 206, 207, 226, 251, 255, 261, 298, 304, 304, 329, 336, 339, 352, 376, 390, 399, 425, 443, 453, 479, 496, 551, 648, 670], "q = (1/2, 1/2, 0)": [-115, 75, 80, 80, 94, 97, 97, 109, 112, 112, 119, 128, 131, 168, 178, 183, 191, 198, 201, 202, 226, 254, 262, 262, 298, 304, 307, 328, 334, 340, 353, 384, 388, 394, 395, 444, 480, 496, 497, 550, 648, 671], "q = (1, 0, 1/2) ≡ (0, 1, 1/2)": [-115, 77, 81, 92, 96, 97, 99, 105, 115, 119, 123, 125, 129, 166, 178, 183, 183, 191, 194, 202, 228, 258, 261, 265, 299, 305, 308, 328, 331, 339, 352, 384, 384, 391, 394, 442, 496, 496, 508, 551, 645, 671], "q = (1, 0, 0) ≡ (0, 1, 0)": [48, 48, 81, 81, 96, 101, 105, 109, 116, 118, 129, 144, 144, 145, 160, 178, 186, 188, 198, 201, 240, 249, 249, 269, 274, 278, 278, 289, 353, 354, 363, 363, 383, 402, 450, 453, 460, 521, 522, 560, 570, 685], "q = (1/2, 1/2, 1/2)": [80, 82, 90, 90, 94, 96, 96, 102, 116, 118, 144, 150, 153, 154, 175, 176, 184, 208, 224, 224, 263, 277, 278, 291, 292, 300, 302, 316, 338, 342, 385, 387, 402, 405, 460, 463, 469, 470, 538, 539, 636, 641]}, "dispersion_cm-1": {"(ζ, 0, 0)": {"ζ = 0": [0, 0, 0, 95, 95, 96, 106, 108, 116, 118, 130, 145, 156, 156, 160, 171, 186, 188, 201, 211, 239, 254, 254, 267, 270, 278, 290, 342, 357, 363, 363, 386, 402, 406, 439, 450, 455, 460, 521, 521, 607, 684], "ζ = 1/2*": [-115, 75, 80, 81, 91, 95, 99, 111, 111, 111, 123, 126, 132, 168, 178, 184, 187, 197, 204, 205, 226, 253, 261, 262, 298, 303, 307, 328, 334, 340, 353, 383, 386, 390, 402, 454, 469, 497, 497, 550, 648, 671], "ζ = 1": [48, 48, 81, 81, 96, 101, 105, 109, 116, 118, 129, 144, 144, 145, 160, 178, 186, 188, 198, 201, 240, 249, 249, 269, 274, 278, 278, 289, 353, 354, 363, 363, 383, 402, 450, 453, 460, 521, 522, 560, 570, 685]}, "(0, ζ, 0)": {"ζ = 0": [0, 0, 0, 95, 95, 95, 106, 108, 116, 118, 130, 145, 145, 156, 160, 186, 188, 197, 201, 202, 244, 254, 254, 265, 270, 274, 278, 290, 353, 357, 363, 363, 400, 402, 450, 453, 460, 521, 521, 522, 592, 684], "ζ = 1/2*": [31, 31, 66, 89, 90, 101, 101, 110, 116, 116, 127, 144, 144, 150, 174, 174, 186, 193, 200, 201, 242, 251, 251, 271, 271, 276, 277, 289, 353, 355, 363, 363, 390, 402, 450, 452, 461, 521, 522, 537, 586, 684], "ζ = 1": [48, 48, 81, 81, 96, 101, 105, 109, 116, 118, 129, 144, 144, 145, 160, 178, 186, 188, 198, 201, 240, 249, 249, 269, 274, 278, 278, 289, 353, 354, 363, 363, 383, 402, 450, 453, 460, 521, 522, 560, 570, 685]}, "(0, 0, ζ)": {"ζ = 0": [0, 0, 0, 95, 95, 95, 106, 108, 116, 118, 130, 145, 156, 157, 160, 171, 186, 188, 197, 217, 239, 254, 254, 265, 270, 274, 290, 347, 353, 363, 363, 386, 402, 406, 439, 450, 455, 460, 521, 522, 607, 684], "ζ = 1/4*": [-35, 38, 75, 87, 91, 100, 100, 102, 110, 116, 134, 135, 138, 168, 174, 181, 182, 190, 205, 218, 230, 241, 261, 261, 281, 285, 312, 343, 346, 359, 366, 370, 387, 398, 418, 441, 454, 468, 508, 547, 626, 680], "ζ = 1/2": [-117, 72, 73, 79, 90, 94, 101, 104, 108, 113, 116, 129, 135, 169, 177, 181, 198, 206, 206, 207, 226, 251, 255, 261, 298, 304, 304, 329, 336, 339, 352, 376, 390, 399, 425, 443, 453, 479, 496, 551, 648, 670]}}, "density_of_states": {"bin_width_cm-1": 40, "percent_of_modes": [1, 4, 18, 9, 11, 7, 8, 8, 8, 8, 2, 5, 4, 3, 0, 2, 2, 1], "percent_imaginary": 0.6}, "mean_frequency_cm-1": null, "zero_point_energy_meV_per_atom": null, "vibrational_entropy_J_per_K_mol_atoms": null, "isochoric_heat_capacity_J_per_K_mol_atoms": null}, "structure": {"cell": {"a": 5.75, "b": 13.087, "c": 5.748}, "sites": [["Ba", "4i", 0, 0.3557, 0], ["Ba", "4j", 0, 0.1425, 0.5], ["Mn", "2a", 0, 0, 0], ["Ru", "2c", 0.5, 0, 0.5], ["O", "4i", 0, 0.1476, 0], ["O", "4j", 0, 0.3477, 0.5], ["O", "8o", 0.2593, 0, 0.2587]], "relaxed_in": "r²SCAN+U (U = 1.7 eV on Mn)", "starting_structure": "a guess, made by putting other elements into another crystal's structure, and relaxing or resizing it with learned potentials"}, "ground_state": {"method": "r²SCAN+U", "program": "our DFT code", "energy_above_hull_meV_per_atom": 0, "magnetic_order": "antiferromagnetic", "kind_of_order_is_decided_in_this_method": false}, "notes_on_the_results": {"notes": ["There are imaginary modes at 3 of the 6 wavevectors that were calculated. The lowest calculated mode is 117i cm⁻¹ at q = (0, 0, 1/2). It has 74% of its kinetic energy on O and 20% on Ru, and moves the atoms mostly along a. O moves furthest. So the crystal would distort at 0 K, unless zero-point motion prevents it. Heat can make such a structure stable, which harmonic phonons can't show.", "The optical frequencies at Γ are without the shift of the longitudinal modes, which takes none above the highest.", "The sums over the modes don't count as values, since they need every mode to be real. With every imaginary mode, which is 0.6% of all, taken as a real one of the same size, the sums over the zone give a mean frequency of 269 cm⁻¹, a zero-point energy of 50.0 meV per atom, and at 298 K an entropy of 25.5 and a heat capacity of 21.1 J/(K·mol of atoms).", "The forces are those of its calculated antiferromagnetic order at 0 K.", "The remaining notes are on the crystal's structure and ground state.", "The magnetic order is undecided, since the lowest states are too close to rank with confidence.", "The crystal has moments on Ru, which has no U, and in our tests on such compounds the gap in r²SCAN+U was typically a third of HSE06's.", "The ground state leaves out spin–orbit coupling, which is strong on Ru, and can change or remove the moments, and with them the order and any gap."]}, "run_times": {"this_property": ["Our DFT code, r²SCAN+U single point, 65 runs (spin-polarised): from 30 s (28 atoms, 128 k-points) to 2.3 min (56 atoms, 64 k-points) on 16 vCPUs, summing to 97 min.", "Our DFT code, PBEsol+U single point, 2 runs (28 atoms, 24 k-points, spin-polarised): 22 to 26 s each on 4 vCPUs (AMD EPYC).", "Our DFT code, PBEsol+U single point, 2 runs (28 atoms, spin-polarised): 20 s (100 k-points) and 25 s (128 k-points) on 16 vCPUs (AMD EPYC).", "Our DFT code, PBEsol+U search for the lowest filling of the orbitals (28 atoms, 8 k-points, spin-polarised, light settings): 13 s on 4 vCPUs (AMD EPYC).", "Our DFT code, PBEsol+U relaxation (28 atoms, 48 k-points, spin-polarised, 6 steps): 28 s on 16 vCPUs (AMD EPYC).", "Our DFT code, PBEsol+U single point with band energies, 3 runs (28 atoms, 100 k-points, spin-polarised): from 20 s (bands at 17 k-points) to 51 s (bands at 96 k-points) on 16 vCPUs (AMD EPYC), summing to 1.8 min.", "Our DFT code, PBEsol+U DFPT permittivity and Born charges with their ground state (28 atoms, 60 k-points, further k-points of its own for the field's response, spin-polarised): 2.9 min on 16 vCPUs (AMD EPYC).", "phonopy, phonon spectrum and thermal properties from given force constants (14 atoms): 7 s on 4 vCPUs (Intel Xeon).", "phonopy, phonon density of states from given force constants (14 atoms): 3 s on 4 vCPUs (Intel Xeon).", "phonopy, phonon dispersion from given force constants (14 atoms): 1 s on 4 vCPUs (Intel Xeon).", "Together these used 28 vCPU-hours."]}}